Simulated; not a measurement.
{"formula": "CuSe3O9", "space_group": "Cc", "property": "magnetic ordering temperature, exchange couplings and magnons", "method": {"name": "r²SCAN+U (U = 3 eV on Cu) fit to collinear orders' energies, with a classical Monte Carlo", "program": "The DFT code and UppASD 6.0.2", "known_error": "Our tests had too few crystals with such spins to give its error."}, "notes": ["These values belong to the calculated collinear order, which may well not be the real one, and another order would have others.", "The couplings are from the energies of collinear orders, with the relaxed crystal held. 15 runs were made, in cells of up to 52 atoms. The k-meshes have 18 to 27 points.", "Without a U, this fit gave KCuF₃ five times its measured temperature, so with spins on Cu its temperatures may be far too high.", "The Curie–Weiss temperature is much rougher than an ordering temperature, and can have the wrong sign where couplings compete.", "A coupling's neighbours are the number of such pairs that an atom of its first site has, on average.", "With the same couplings, quantum spins S would have mean-field and Curie–Weiss temperatures (S + 1)/S times as large as these classical ones.", "With a U the couplings and magnons may still be too strong. Classical spins order too low, which can hide that in the temperature.", "The remaining notes are on the crystal's structure and ground state.", "In our tests on ten oxides and oxychlorides of divalent Cu, the gap in r²SCAN with a U missed measured ones by 0.4 eV on average, and was from 1.0 too narrow to 0.4 too wide.", "r²SCAN+U can choose the wrong magnetic order, or give one to a crystal that really has none."], "caution": "The crystal's structure or ground state is in some doubt; see the notes after the results.", "values": {"curie_temperature_K": 2.0, "mean_field_temperature_K": 3.5, "curie_weiss_temperature_K": 3.5, "model_keeps_the_order": true, "magnon_bandwidth_meV": 3.6, "spin_wave_stiffness_meV_Å2": 6.7, "exchange_stiffness_pJ_per_m": 0.01, "mean_spins_with_what_they_induce_μB": {"Cu": 1.0}, "chief_couplings": [{"pair": "Cu–Cu", "distance_Å": 5.5, "neighbours": 2, "J_meV": 0.34}, {"pair": "Cu–Cu", "distance_Å": 5.57, "neighbours": 2, "J_meV": 0.11}, {"pair": "Cu–Cu", "distance_Å": 7.23, "neighbours": 2, "J_meV": 0.0}, {"pair": "Cu–Cu", "distance_Å": 7.45, "neighbours": 2, "J_meV": 0.0}, {"pair": "Cu–Cu", "distance_Å": 8.51, "neighbours": 2, "J_meV": 0.01}]}, "structure": {"cell": {"a": 12.589, "b": 7.963, "c": 9.8, "beta": 124.78}, "sites": [["Cu", "4a", 0, 0.1664, 0], ["Se", "4a", 0.1396, 0.1432, 0.8145], ["Se", "4a", 0.2068, 0.4856, 0.2034], ["Se", "4a", 0.3477, 0.209, 0.6488], ["O", "4a", 0.0064, 0.1293, 0.8112], ["O", "4a", 0.1011, 0.0592, 0.6422], ["O", "4a", 0.0952, 0.4153, 0.7078], ["O", "4a", 0.1568, 0.3122, 0.0953], ["O", "4a", 0.264, 0.1052, 0.4768], ["O", "4a", 0.2421, 0.3965, 0.5834], ["O", "4a", 0.3374, 0.4664, 0.3901], ["O", "4a", 0.3723, 0.1444, 0.8189], ["O", "4a", 0.4823, 0.2783, 0.6781]], "relaxed_in": "r²SCAN+U (U = 3 eV on Cu)", "starting_structure": "a calculated one from the Alexandria database"}, "ground_state": {"method": "r²SCAN+U", "program": "dft", "energy_above_hull_meV_per_atom": 65, "magnetic_order": "ferromagnetic", "kind_of_order_is_decided_in_this_method": false}, "notes_on_the_results": {"notes": ["They are fitted to E = −Σ J e·e over pairs of unit vectors, so a positive J favours parallel spins. There are 7 couplings, out to 8.5 Å, which take in those of longer bonds. Of the couplings, 2 are too small to tell from none, and taken as none. The fit misses the energies by 0.00 meV per spin, where those energies span 0.91 meV per spin.", "All of one atom's couplings add up to: Cu +0.90 meV.", "In the model this order is stable against every small turn, so no spiral, canting or other order lies lower.", "The magnons are from linear spin-wave theory without anisotropy. Their stiffness is the geometric mean of three principal values that run from 3.3 to 20 meV Å².", "The remaining notes are on the crystal's structure and ground state.", "The magnetic order is undecided, since the lowest states are too close to rank with confidence.", "The gap depends on the order: in r²SCAN+U and on the same k-points, another state, with opposed spins and no net moment, has a gap that is 0.07 eV wider."]}, "run_times": {"this_property": ["r²SCAN+U single point, 15 runs (spin-polarised): from 19 s to 63 s (both of those: 52 atoms, 18 k-points) on 16 vCPUs (AMD EPYC), summing to 10 min.", "UppASD, classical Heisenberg Monte Carlo temperature scan with the model's ground state and spin waves (2 spins and 10 couplings per cell, supercells of some thousands of spins): 23 s on 16 vCPUs (AMD EPYC).", "Together these used 2.9 vCPU-hours."]}}